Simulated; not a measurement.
{"formula": "SnIrS4", "space_group": "P2/m", "property": "one free layer's structure and bands, and the energy to peel it off the crystal", "method": {"name": "r²SCAN+rVV10", "program": "dft", "known_error": "Layers with moments or a Hubbard U are all but untested against measurement, and in our tests of r²SCAN+rVV10 on others its exfoliation energies lay within the wide scatter of measurements for three crystals and 35% under the one measurement for a fourth, and of gapless layers only graphene has been compared, whose work function it put 0.3 eV too low."}, "notes": ["The layer's values leave out spin–orbit coupling.", "r²SCAN can give a metal moments that the real one lacks, so the layer's may be false, and so may the bands that it has with them.", "The shortest contact between the crystal's layers is S–S.", "The layer was relaxed with about 14 Å of vacuum between its images, keeping its symmetry, and wasn't tested for distortions or unstable vibrations. Its cell is converged to about 0.3% by its stress, with any steps made between relaxations in fixed cells.", "The space group and the ground state are the bulk crystal's, as are the sizes of the errors in the later notes, though their warnings about the method hold for the layer too."], "caution": "Some of these results are doubtful; see the notes after them.", "structure": {"free_layer": {"layer_group_in_its_standard_setting": "p2/m11", "cell": {"a": 3.566, "b": 6.268, "gamma": 90.0}, "columns": ["element", "x", "y", "height_Å", "moment_within_its_sphere_μB"], "atoms": [["Sn", 0.0, 0.0, 0.0, 0.0], ["Ir", 0.5, 0.5, 0.0, 0.31], ["S", 0.5, 0.1973, -1.385, 0.08], ["S", 0.0, 0.6502, -1.283, 0.06], ["S", 0.0, 0.3498, 1.283, 0.06], ["S", 0.5, 0.8027, 1.385, 0.08]], "relaxed_in": "r²SCAN+rVV10"}, "bulk_crystal": {"cell": {"a": 6.246, "b": 3.656, "c": 6.559, "beta": 125.41}, "sites": [["Sn", "1a", 0, 0, 0], ["Ir", "1e", 0.5, 0.5, 0], ["S", "2m", 0.4975, 0, 0.235], ["S", "2n", 0.0409, 0.5, 0.7473]], "relaxed_in": "r²SCAN+rVV10", "starting_structure": "a calculated one from the Open Quantum Materials Database"}}, "values": {"exfoliation_energy_meV_per_Å2": 24.1, "exfoliation_energy_meV_per_atom": 92, "exfoliation_energy_from_a_better_stacking_meV_per_Å2": 29.2, "layer_band_gap_eV": 0.0, "layer_states_at_fermi_level_per_eV_per_atom": 0.53, "layer_work_function_eV": 6.48, "layer_magnetic_order": "ferromagnetic", "layer_net_moment_μB_per_formula_unit": 0.79, "layer_thickness_between_outermost_nuclei_Å": 2.77, "layer_strain_when_freed_percent": {"least": -2.4, "greatest": 0.4}, "layer_spacing_in_the_crystal_Å": 5.35, "shortest_contact_between_layers_Å": 2.98}, "ground_state": {"method": "r²SCAN+rVV10", "program": "dft", "energy_above_hull_meV_per_atom": 88, "magnetic_order": "none"}, "notes_on_the_results": {"notes": ["By an estimate from runs of rigid layers, the crystal would gain 5.1 meV/Å² by sliding its layers to another stacking.", "Unlike the crystal, the free layer has moments, from a start with parallel spins, which alone was tried.", "The remaining notes are on the crystal's structure and ground state.", "The crystal's relaxation moved far from the starting structure."]}, "run_times": {"this_property": ["r²SCAN+rVV10 single point, 14 runs (6 atoms): from 11 s to 18 s (both of those: 1,755 k-points) on 16 vCPUs (AMD EPYC), summing to 3.4 min.", "r²SCAN+rVV10 single point (6 atoms, 135 k-points, cell with vacuum): 15 s on 4 vCPUs (AMD EPYC).", "r²SCAN+rVV10 relaxation in a fixed cell, 5 runs (6 atoms, 135 k-points, spin-polarised, cell with vacuum, 4 steps): 13 to 21 s each on 16 vCPUs (AMD EPYC), summing to 93 s.", "r²SCAN+rVV10 single point with band energies (6 atoms, 144 k-points, bands at 187 k-points, spin-polarised, cell with vacuum): 21 s on 16 vCPUs (AMD EPYC).", "Together these used 85 vCPU-minutes."]}}